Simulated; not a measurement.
{"formula": "CoIrCl6", "space_group": "P1", "property": "Bader charges", "method": {"name": "r²SCAN+U+rVV10 (U = 2.3 eV on Co), with Bader's analysis of the density", "program": "our DFT code", "known_error": "In our tests on over 100 crystals, our DFT code's and VASP's mean charges of an element differed by 0.01 e in the median, and by about 0.3 e at most, in perchlorates, where our DFT code's match a calculation with all the electrons."}, "notes": ["A Bader charge is not an oxidation state: in a salt it's usually smaller, and in an alloy it also counts how the atoms share the space.", "Our own script averages the atoms' charges, and gives any maximum of the density on a bond between two like atoms of a non-metal or metalloid to those atoms.", "Electrons between the atoms, as in an electride, count as an atom's unless the density has a maximum there.", "The values leave out spin–orbit coupling.", "The remaining notes are on the crystal's structure and ground state.", "The magnetic orders were compared without spin–orbit coupling, which is strong on Ir, and can change which is lowest.", "r²SCAN+U+rVV10 can choose the wrong magnetic order, or give one to a crystal that really has none.", "With a U, an order of the d orbitals can distort a crystal far more than it really does."], "caution": "The crystal's structure or ground state is in some doubt; see the notes after the results.", "values": {"mean_charges_e": {"Co": 1.26, "Ir": 1.21, "Cl": -0.41}, "mean_basin_volumes_Å3": {"Co": 10.3, "Ir": 13.9, "Cl": 25.6}}, "structure": {"cell": {"a": 5.969, "b": 6.014, "c": 6.053, "alpha": 60.24, "beta": 70.38, "gamma": 80.52}, "sites": [["Co", "1a", 0, 0, 0], ["Ir", "1a", 0.9998, 0.6659, 0.6653], ["Cl", "1a", 0.2348, 0.6745, 0.8991], ["Cl", "1a", 0.2369, 0.3444, 0.5969], ["Cl", "1a", 0.2387, 0.9739, 0.2672], ["Cl", "1a", 0.7602, 0.3461, 0.0543], ["Cl", "1a", 0.7638, 0.6771, 0.4241], ["Cl", "1a", 0.7644, 0.9793, 0.7512]], "relaxed_in": "r²SCAN+U+rVV10 (U = 2.3 eV on Co)", "starting_structure": "a calculated one from the Open Quantum Materials Database"}, "ground_state": {"method": "r²SCAN+U+rVV10", "program": "our DFT code", "energy_above_hull_meV_per_atom": 0, "magnetic_order": "ferrimagnetic"}, "notes_on_the_results": {"notes": ["The remaining notes are on the crystal's structure and ground state.", "The crystal's structure is within 0.1 Å of space group C2.", "The crystal's relaxation began in space group C2 with 8 atoms in the primitive cell, and didn't keep that symmetry.", "The crystal comes out as a metal with its U, which suits insulators: a U favours moments, and an order of charges or orbitals that would open a gap can be missed.", "Spin–orbit coupling takes the ground state's density of states at the Fermi level from 0.60 to 0.34 per eV per atom. So large a change may come from a sharp peak, and is then unreliable."]}, "run_times": {"this_property": ["Our DFT code, r²SCAN+U+rVV10 single point with Bader charges (8 atoms, 512 k-points, spin-polarised): 2.8 min on 16 vCPUs (Intel Xeon)."]}}